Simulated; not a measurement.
{"formula": "GdAuSn", "space_group": "P6_3mc", "property": "magnetic moments under pressure", "method": {"name": "r²SCAN, from cells of slightly less and more volume with the shape and atoms relaxed, at 0 K", "program": "dft", "known_error": "In our tests of r²SCAN on three strongly magnetic metals, the net moment's fall with pressure was within 12% of the measured one in two of them, but three times too small in YFe₂, and in 29 crystals whose d ln m/d ln V was 1 or more, another meta-GGA found no magnetic order in half, and typically differed by a factor of two in the rest."}, "notes": ["The values leave out spin–orbit coupling.", "The remaining notes are on the crystal's structure and ground state.", "A real form can lie above another if it is made at high pressure or temperature. DFT can also misrank two forms, as r²SCAN puts rutile above anatase, and hcp Co above bcc.", "r²SCAN can choose the wrong magnetic order in a metal."], "caution": "The crystal's structure or ground state is in some doubt; see the notes after the results.", "values": {"log_moment_slope_with_log_volume": -0.01, "hydrostatic_bulk_modulus_GPa": 81.7}, "structure": {"cell": {"a": 4.7, "c": 7.505}, "sites": [["Gd", "2a", 0, 0, 0], ["Au", "2b", "1/3", "2/3", 0.1755], ["Sn", "2b", "1/3", "2/3", 0.7754]], "relaxed_in": "r²SCAN", "starting_structure": "a calculated one from the Materials Project"}, "ground_state": {"method": "r²SCAN", "program": "dft", "energy_above_hull_meV_per_atom": 33, "magnetic_order": "antiferromagnetic"}, "notes_on_the_results": {"notes": ["With 2% less and more volume (steps of 0.02 in ln V), and the shape and atoms relaxed, in the same magnetic order, the pressure changes by +1.71 and −1.56 GPa, which is a bulk modulus of 81.7 GPa. Each 1% of volume changes a by 0.24% and c by 0.52%.", "The integral of the spin density's size, which is 2.47 μB per atom, changes by +0.03% when squeezed and by −0.03% when stretched, so d ln m/d ln V is −0.01.", "The remaining notes are on the crystal's structure and ground state.", "The crystal lies 33 meV per atom above another structure of this formula, one from the Materials Project in space group F-43m.", "A non-collinear magnetic order, of which none was calculated, is likely to be lower."]}, "run_times": {"this_property": ["r²SCAN relaxation in a fixed cell, 6 runs (12 atoms, 320 k-points, spin-polarised): from 38 s (1 step) to 1.7 min (4 steps) on 16 vCPUs (AMD EPYC), summing to 6.8 min."]}}